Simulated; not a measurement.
{"material": "amorphous Ti₈₄Zr₁₆ oxide", "family": "amorphous high-κ oxides", "design": {"base": "Ti", "second": "Zr", "second_percent": 16, "third": null, "third_percent": 0, "fourth": null, "fourth_percent": 0, "nitrogen": 0}, "nominal_atomic_percent": {"O": 66.67, "Ti": 28.0, "Zr": 5.33}, "method": "One cell of this glass, which learned potentials quenched from the melt and DFT then relaxed. One cell's values scatter about the glass's. Springs kept the hot anions from pairing. So fast a quench leaves more disorder than a real glass has, and the composition may really crystallise or unmix. VASP then calculated the cells in r²SCAN+rVV10 at one k-point, without spin. A cell counts as relaxed if no force is over 0.15 eV/Å. A learned potential proposes how the ions follow a strain or a field, and directions in which it slides are pinned. That can leave one cell's modulus a fifth too high. The moduli are Voigt's averages, an upper bound. Neighbours are counted within 1.32 times the cation's usual distance to its three nearest anions, and their means are over the cations. The mean bond length averages each kind of bond's median. The formation energy is from the elements' crystals and molecules, whose runs had their own cutoff and k-meshes, with no correction. The electrons' responses are plain r²SCAN's. The spectrum is of independent electrons on a finer mesh, with the empty bands raised by HSE06's shift. Tauc's line is fitted where α is 30,000 to 200,000 per cm, and no gap is given where it ends well below the cells' lowest transitions. The index is at 633 nm, from ε∞ in a finite field, with that spectrum's dispersion.", "check_against_measurements": {"summary": "Against measurements on dense films and bulk glasses of oxides and oxynitrides, this method's mean error, and its root-mean-square error in a change, were: density 1% low and 5% (45 cases); Young's modulus 18% low and 21% (29 cases); index 1% high and 3% (34 cases); dielectric constant κ 3% low and 37% (76 cases); Tauc gap 13% low and 23% (31 cases, and 1 with no value). Over amorphous materials of all sorts, they were 1% high and 2% for 50 bond lengths, and 1% high and 13% for 53 coordination numbers. No formation energy or thermal conductivity was compared.", "properties": {"density": {"bar": "met", "least_change_taken_as_resolved": "12%"}, "Young's modulus": {"bar": "missed, with an error in a change of 21% (23% among films), against a bar of 11% and 64% for predicting no change", "least_change_taken_as_resolved": "26%"}, "refractive index": {"bar": "missed, with an error in a change of 4.1% among films, against a bar of 3.5% and 19% for predicting no change", "least_change_taken_as_resolved": "7%"}, "dielectric constant κ": {"bar": "missed, with an error in a change of 37% (45% among films), against a bar of 15% and 90% for predicting no change", "least_change_taken_as_resolved": "57%"}, "Tauc gap": {"bar": "missed, with an error in a change of 23%, against a bar of 9% and 39% for predicting no change", "least_change_taken_as_resolved": "26%"}, "mean bond length": {"bar": "missed, with an error in a change of 2.7% among films, against a bar of 2% and 22% for predicting no change", "least_change_taken_as_resolved": "4%"}, "mean coordination number": {"bar": "missed, with an error in a change of 13% (15% among films), against a bar of 10% and 69% for predicting no change", "least_change_taken_as_resolved": "17%"}}}, "atoms_in_the_cell": {"O": 66, "Ti": 28, "Zr": 5}, "density_g_per_cm3": 4.334, "youngs_modulus_gpa": 129.957, "mean_coordination": 6.0, "mean_bond_length_angstrom": 1.989, "formation_energy_ev_per_atom": -3.345, "bulk_modulus_gpa": 116.45, "shear_modulus_gpa": 49.451, "failures": [], "structure_from_the_learned_potential": {"cubic_cell_side_angstrom": 10.291, "positions_angstrom": {"O": [[3.121, 10.108, 9.121], [5.079, 3.126, 5.202], [2.13, 5.686, 9.667], [8.84, 7.108, 4.991], [3.248, 3.669, 0.438], [3.894, 0.775, 1.055], [8.597, 8.131, 7.314], [3.812, 6.879, 4.961], [1.319, 8.89, 7.472], [5.532, 5.52, 1.037], [7.56, 4.003, 1.3], [5.047, 8.902, 8.432], [5.947, 5.766, 4.065], [10.093, 4.882, 4.031], [2.696, 3.894, 7.749], [5.995, 0.734, 2.842], [2.265, 5.983, 1.843], [1.701, 8.409, 10.04], [8.213, 0.063, 1.316], [3.64, 1.607, 3.549], [8.997, 2.533, 5.802], [9.622, 9.615, 9.452], [4.185, 2.142, 8.851], [7.778, 4.879, 6.32], [2.798, 9.043, 2.152], [9.285, 2.252, 0.648], [4.61, 9.575, 4.295], [1.564, 1.623, 0.284], [0.976, 0.269, 2.158], [6.844, 1.274, 5.212], [5.203, 7.837, 2.471], [9.983, 5.035, 1.018], [1.464, 1.54, 8.004], [4.143, 4.359, 3.015], [0.522, 3.715, 9.079], [2.752, 6.67, 7.517], [6.744, 1.825, 10.198], [9.64, 9.579, 3.861], [2.424, 4.684, 4.927], [7.703, 4.444, 9.145], [5.176, 4.618, 8.974], [7.688, 7.521, 1.229], [7.165, 3.4, 3.689], [4.132, 7.208, 10.045], [1.457, 7.112, 4.001], [7.363, 8.647, 3.68], [9.367, 10.272, 6.215], [8.981, 1.98, 8.408], [10.219, 6.572, 8.975], [7.099, 10.131, 8.678], [3.505, 8.811, 6.658], [6.116, 6.937, 6.637], [9.343, 1.875, 3.147], [6.369, 2.94, 7.378], [6.715, 6.911, 9.022], [10.252, 8.02, 1.97], [0.613, 6.601, 6.461], [6.702, 9.123, 5.987], [1.081, 1.656, 5.558], [0.176, 4.327, 6.802], [4.099, 1.249, 6.403], [5.465, 2.949, 1.651], [4.808, 4.961, 6.652], [5.648, 9.343, 0.67], [1.647, 3.245, 2.568], [1.775, 9.384, 4.95]], "Ti": [[2.227, 7.602, 5.826], [9.227, 3.966, 10.129], [1.481, 5.045, 3.464], [9.819, 1.105, 4.861], [5.097, 1.107, 4.716], [2.22, 10.112, 0.608], [4.581, 3.119, 7.174], [0.468, 1.974, 1.866], [8.432, 0.7, 9.598], [6.435, 5.438, 7.733], [1.207, 8.812, 3.293], [6.248, 3.731, 10.169], [4.68, 9.697, 2.343], [6.099, 4.567, 2.667], [5.95, 7.446, 0.717], [3.619, 2.697, 2.171], [6.711, 8.342, 7.785], [1.365, 5.401, 7.886], [8.469, 8.865, 5.376], [7.165, 3.03, 5.633], [2.419, 2.786, 9.226], [3.534, 5.558, 0.534], [8.515, 8.819, 2.257], [3.238, 8.216, 8.584], [10.11, 8.315, 8.285], [9.44, 5.55, 5.616], [0.021, 2.558, 7.321], [4.255, 5.036, 4.888]], "Zr": [[5.66, 7.832, 4.674], [5.17, 0.387, 9.481], [2.332, 0.273, 6.63], [0.731, 6.719, 0.595], [7.468, 1.946, 2.084]]}}, "structure_relaxed_by_dft": {"cubic_cell_side_angstrom": 10.3, "positions_angstrom": {"O": [[3.132, 10.115, 9.131], [5.05, 3.132, 5.233], [2.144, 5.665, 9.663], [8.855, 7.106, 5.012], [3.23, 3.651, 0.453], [3.88, 0.817, 1.052], [8.623, 8.155, 7.336], [3.823, 6.875, 4.977], [1.32, 8.904, 7.479], [5.531, 5.545, 1.06], [7.567, 4.005, 1.302], [5.065, 8.914, 8.429], [5.936, 5.774, 4.066], [10.125, 4.868, 4.04], [2.692, 3.902, 7.744], [5.996, 0.755, 2.841], [2.317, 5.97, 1.828], [1.713, 8.419, 10.056], [8.211, 0.069, 1.315], [3.636, 1.568, 3.549], [8.995, 2.538, 5.796], [9.666, 9.644, 9.477], [4.163, 2.15, 8.864], [7.779, 4.877, 6.322], [2.811, 9.07, 2.152], [9.298, 2.263, 0.642], [4.63, 9.592, 4.314], [1.54, 1.606, 0.25], [0.987, 0.275, 2.156], [6.829, 1.274, 5.24], [5.211, 7.871, 2.493], [10.011, 5.053, 1.044], [1.467, 1.56, 7.984], [4.171, 4.313, 3.054], [0.525, 3.709, 9.115], [2.759, 6.685, 7.524], [6.749, 1.83, 10.2], [9.674, 9.573, 3.854], [2.426, 4.697, 4.926], [7.711, 4.437, 9.155], [5.15, 4.627, 9.021], [7.669, 7.579, 1.196], [7.14, 3.386, 3.7], [4.134, 7.219, 10.058], [1.458, 7.116, 3.984], [7.387, 8.652, 3.684], [9.378, 10.287, 6.207], [8.993, 1.953, 8.409], [10.256, 6.579, 8.984], [7.12, 10.122, 8.71], [3.508, 8.818, 6.667], [6.165, 6.936, 6.614], [9.348, 1.879, 3.139], [6.358, 2.969, 7.401], [6.702, 6.894, 8.996], [10.267, 8.024, 1.95], [0.637, 6.588, 6.441], [6.728, 9.134, 5.998], [1.081, 1.645, 5.533], [0.151, 4.335, 6.836], [4.105, 1.235, 6.434], [5.468, 2.97, 1.623], [4.806, 4.973, 6.678], [5.587, 9.371, 0.666], [1.663, 3.233, 2.556], [1.801, 9.377, 4.947]], "Ti": [[2.234, 7.59, 5.818], [9.233, 3.994, 10.169], [1.501, 5.048, 3.456], [9.825, 1.112, 4.849], [5.083, 1.112, 4.743], [2.217, 10.122, 0.599], [4.551, 3.127, 7.201], [0.463, 1.974, 1.86], [8.444, 0.689, 9.627], [6.428, 5.446, 7.731], [1.208, 8.827, 3.297], [6.256, 3.727, 10.165], [4.669, 9.748, 2.356], [6.099, 4.563, 2.668], [5.906, 7.482, 0.768], [3.634, 2.669, 2.162], [6.724, 8.347, 7.792], [1.383, 5.405, 7.883], [8.484, 8.868, 5.381], [7.163, 3.031, 5.658], [2.379, 2.805, 9.26], [3.566, 5.545, 0.497], [8.534, 8.825, 2.247], [3.259, 8.238, 8.581], [10.129, 8.331, 8.31], [9.455, 5.541, 5.615], [10.298, 2.552, 7.326], [4.273, 5.031, 4.895]], "Zr": [[5.67, 7.841, 4.685], [5.177, 0.406, 9.472], [2.321, 0.27, 6.628], [0.767, 6.718, 0.593], [7.469, 1.954, 2.086]]}}, "run_times": ["melt and quench on the learned potential PET-MAD-S 1.6 (with VASP's single points, to correct its pressure), 6 runs (99 to 102 atoms): 4,089 to 6,876 s each on 4 vCPUs (AMD EPYC, Intel Xeon).", "r²SCAN+rVV10 relaxation in VASP, 6 runs (99 to 102 atoms): 450 to 7,457 s each on 16 vCPUs (AMD EPYC, Intel Xeon).", "r²SCAN response to a field in VASP, 4 runs (99 to 102 atoms): 973 to 2,160 s each on 16 vCPUs (AMD EPYC, Intel Xeon).", "r²SCAN+rVV10 force constants in VASP, 4 runs (99 to 102 atoms): 817 to 1,548 s each on 16 vCPUs (AMD EPYC, Intel Xeon).", "r²SCAN+rVV10 elastic constants in VASP, 6 runs (99 to 102 atoms): 1,813 to 4,599 s each on 16 vCPUs (AMD EPYC, Intel Xeon).", "HSE06 levels in VASP, 4 runs (99 to 102 atoms): 216 to 424 s each on 16 vCPUs (AMD EPYC, Intel Xeon).", "r²SCAN optical spectrum in VASP, 4 runs (99 to 102 atoms): 732 to 1,068 s each on 16 vCPUs (AMD EPYC, Intel Xeon)."]}